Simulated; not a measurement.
{"formula": "TaMnSi", "space_group": "P-62m", "property": "magnetic moments under pressure", "method": {"name": "r²SCAN, from cells of slightly less and more volume with the shape and atoms relaxed, at 0 K", "program": "dft", "known_error": "In our tests of r²SCAN on three strongly magnetic metals, the net moment's fall with pressure was within 12% of the measured one in two of them, but three times too small in YFe₂, and in 29 crystals whose d ln m/d ln V was 1 or more, another meta-GGA found no magnetic order in half, and typically differed by a factor of two in the rest."}, "notes": ["r²SCAN can give V, Cr or Mn moments that are too large, or that the real metal lacks, and may then make it far too soft. In one test, on ten metals in which a third or more of the atoms were of those elements and had at least 1 μB, three bulk moduli were 24 to 43% below the measured ones, and the rest within 18%.", "The values leave out spin–orbit coupling.", "The remaining notes are on the crystal's structure and ground state.", "A real form can lie above another if it is made at high pressure or temperature. DFT can also misrank two forms, as r²SCAN puts rutile above anatase, and hcp Co above bcc.", "A non-collinear magnetic order, of which none was calculated, may be lower.", "r²SCAN can give a metal moments that are too large, or that the real one lacks, and can choose the wrong order."], "caution": "The crystal's structure or ground state is in some doubt; see the notes after the results.", "structure": {"cell": {"a": 6.442, "c": 3.516}, "sites": [["Ta", "3f", 0.4114, 0, 0], ["Mn", "3g", 0.7502, 0, 0.5], ["Si", "1a", 0, 0, 0], ["Si", "2d", "1/3", "2/3", 0.5]], "relaxed_in": "r²SCAN", "starting_structure": "a calculated one from the Materials Project"}, "values": {"log_moment_slope_with_log_volume": 2.38, "hydrostatic_bulk_modulus_GPa": 170}, "ground_state": {"method": "r²SCAN", "program": "dft", "energy_above_hull_meV_per_atom": 24, "magnetic_order": "antiferromagnetic"}, "notes_on_the_results": {"notes": ["With 2% less and more volume (steps of 0.02 in ln V), and the shape and atoms relaxed, in the same magnetic order, the pressure changes by +3.49 and −3.29 GPa, which is a bulk modulus of 170 GPa. Each 1% of volume changes a by 0.33% and c by 0.34%.", "The integral of the spin density's size, which is 1.02 μB per atom, changes by −5.09% when squeezed and by +4.43% when stretched, so d ln m/d ln V is 2.38.", "The remaining notes are on the crystal's structure and ground state.", "The crystal lies 24 meV per atom above another structure of this formula, one built by analogy with a form of TaFeSi, in space group Pnma.", "In its magnetic order, a distortion shifts atoms by up to 0.02 Å, which is averaged out in the structure that is given."]}, "run_times": {"this_property": ["r²SCAN relaxation in a fixed cell, 8 runs (18 atoms, 360 k-points, spin-polarised): from 43 s (2 steps) to 82 s (4 steps) on 16 vCPUs (AMD EPYC), summing to 8.1 min."]}}